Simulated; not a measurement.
{"formula": "Hf6NiTe2", "space_group": "P-62m", "property": "optical response and colour of a metal", "method": {"name": "r²SCAN", "program": "dft", "known_error": "In our tests on 21 metals, its reflectance near 633 nm missed the measured one by 4 percentage points in the median, but by 19 to 28 in copper, TiN and AuAl₂, and in an earlier test by 38 in VN."}, "notes": ["The spectrum is that of independent particles, without local fields or spin–orbit coupling. The free electrons' damping isn't calculated, but taken as 0.1 eV. The transitions between bands are smeared by 0.1 eV, and their lifetimes, which would smooth peaks and dips, are left out.", "A reflectance is a flat surface's at normal incidence, and the colour is that of its mirror reflection in daylight. They and ε are means over polarisations. The film is free-standing and has that mean ε, and the sunlight is AM1.5G. The sphere is far smaller than the wavelength, and a value for a range is a mean over photon energy. The dip is the lowest clear local minimum from 390 to 750 nm, and its place is only rough.", "The lowest plasmon is taken as the first energy at which ε₁ rises through zero with an ε₂ under 2, or under 5 if that zero is sharp. The strongest peak of energy loss can lie far higher. Over 8 eV ε₁ often grazes zero, so the plasmon can be many eV wide, and another zero could have counted. Its energy hasn't been tested against measurement."], "caution": "Some of these results are doubtful; see the notes after them.", "structure": {"cell": {"a": 7.609, "c": 3.662}, "sites": [["Hf", "3f", 0.4029, 0, 0], ["Hf", "3g", 0.7628, 0, 0.5], ["Ni", "1a", 0, 0, 0], ["Te", "2d", "1/3", "2/3", 0.5]], "relaxed_in": "r²SCAN", "starting_structure": "a calculated one from the Alexandria database"}, "values": {"unscreened_plasma_energy_of_free_electrons_eV": 3.0, "least_unscreened_plasma_energy_over_polarisations_eV": 0.96, "polarisation_of_plasmon_and_onset": "along c", "lowest_plasmon_eV": 18.51, "interband_onset_eV": null, "reflectance_percent": {"450 nm": 46, "550 nm": 48, "633 nm": 53, "650 nm": 56}, "permittivity_at_633_nm": {"ε1": -0.89, "ε2": 18}, "dip_in_reflectance": {"wavelength_nm": 430, "reflectance_percent": 45}, "interband_ε2": {"0.5 eV": 39, "0.75 eV": 48, "1 eV": 34, "1.25 eV": 31, "1.5 eV": 32, "2 eV": 17, "3 eV": 15, "5 eV": 9.6}, "plasmonic_quality_−ε1/ε2_at_633_nm": 0.05, "colour_CIELAB": {"L*": 75, "a*": 1, "b*": 3, "C*": 3}, "sunlight_absorbed_by_an_opaque_piece_percent": 44, "daylight_through_a_10_nm_film_percent": 26, "width_of_hyperbolic_range_eV": 0.0, "absorption_of_a_small_sphere_in_water_um2_per_um3": {"400 to 700 nm": 14, "700 to 1350 nm": 4.3}, "mean_interband_ε2_from_800_to_2500_nm": 37}, "ground_state": {"method": "r²SCAN", "program": "dft", "energy_above_hull_meV_per_atom": 0, "magnetic_order": "none"}, "notes_on_the_results": {"notes": ["The free electrons' plasma energy is 3.00 eV (1.0 across c and 5.0 along c). The plasmon is given for light polarised along c, where the crystal conducts best. That polarisation's ε₁ first rises through zero at 1.10 eV, but with an ε₂ of 20 that is too damped to count as a plasmon. The lowest zero that is sharp, or has little loss, is the plasmon at 18.51 eV.", "For light polarised along c, the ε₂ of the transitions between bands is already over 1 at 0.3 eV, the lowest energy that is looked at, so no onset is given. A clear window, in which it stays under 1 just above the plasmon, is looked for only where the plasmon lies under 5 eV.", "At 633 nm, by axis, ε is 0.52 + 19i across c and −3.7 + 16i along c. Depending on the polarisation, it reflects 52% across c and 55% along c, a contrast of 3 points.", "The absorption of a small sphere of it in water has no strong, clear peak between 0.5 and 5 eV, but rises to 53 μm² per μm³ by 5 eV. The sphere's plasmon needs ε₁ near −3.5 and a small ε₂.", "From 0.3 eV, the lowest energy that is looked at, to 1.10 eV, ε₁ is negative for one polarisation and positive for another, and that is the widest of several such stretches. But to count as hyperbolic it has to be larger in size than ε₂ in both, and no such range is 0.05 eV wide. Within that stretch it comes nearest at 0.51 eV, where ε is 43 + 43i across c and −53 + 51i along c.", "Its free electrons move almost only along one direction. Such a metal often opens a gap by a Peierls distortion, which needs a larger cell or less symmetry than the relaxation allows."]}, "run_times": {"this_property": ["r²SCAN single point with independent-particle optics (9 atoms, 432 k-points, 194 bands, k·p interpolation between the k-points): 3.8 min on 4 vCPUs (Intel Xeon)."]}}